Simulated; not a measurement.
{"molecule": "TiF", "what": "How titanium monofluoride ionises, takes up an electron and breaks into ions, in the gas", "formula": "FTi", "about": "Each species is calculated as one molecule in vacuum, in its lowest form found. Molecules are chosen to fill series, and some have never been made.", "series": ["The ions of MF, in the gas", "The ions of TiX, in the gas", "The ions of TiHₙF, in the gas", "The ions of TiFₙ, in the gas", "The ions of TiFClₙ, in the gas", "The ions of TiF(NMe2)ₙ, in the gas", "The ions of TiF(OH)ₙ, in the gas", "Ions by the loss of F from MF, in the gas", "Ions by the loss of X from TiX, in the gas", "Ions by the loss of F from TiHₙF, in the gas", "Ions by the loss of F from TiFₙ, in the gas", "Ions by the loss of F from TiFClₙ, in the gas", "Ions by the loss of F from TiF(NMe2)ₙ, in the gas", "Ions by the loss of F from TiF(OH)ₙ, in the gas"], "method": {"program": "PySCF 2.15.1, with density fitting. Our own code converges most of its orbitals, by direct minimisation, moves the atoms, and does some of its sums in a faster order.", "structures": "Relaxed in ωB97X-D3(BJ) and def2-TZVP (def2-SVP on C and H past 12 atoms), with core potentials beyond Kr, and with diffuse s and p functions for an anion. Differences of its forces gave the harmonic vibrations. Hirshfeld's charges and spins rest on spherical, spin-restricted Hartree–Fock atoms in their ground configurations, with fractional fillings.", "search": "A neutral's shapes, conformers and spins were searched with the learned potential OrbMol-v2, and then with DFT. Each ion was relaxed in its likely spins, first in def2-SVP, from the neutral's structure, from forms that the potential proposed and, with up to 8 atoms, from stretched and bent ones. It's the lowest form that any start reached, even if its bonds changed. Other isomers weren't searched for, and may lie lower.", "energies": "Differences of single points on those structures, with all electrons and scalar relativity (X2C), in x2c-TZVPPall with diffuse s, p and d functions (on H, x2c-TZVPall with a diffuse s). Each electronic state is the lowest found in ωB97X-D3(BJ), and the other methods start from it. Open shells are unrestricted, and so is a singlet where that was found to lower it. The main method is ωB97M-V, whose VV10 term is added after convergence, and B2GP-PLYP is a double hybrid. Each species has the spin that is lowest in ωB97M-V, unless all three other functionals put another lower. PBE0, and r²SCAN more so, tend to spread a hole or an extra electron too widely, which makes such ions too stable. An anion counts only if it holds its electron, in ωB97M-V and at its own structure, since the energy of one that doesn't depends on the basis.", "CCSD(T)": "On BHandHLYP's determinant of the same state, in x2c-QZVPPall with diffuse s to f functions (on H, x2c-TZVPPall with diffuse s and p). The empty orbitals are cut to the natural ones with fillings over about 10⁻⁴, and MP2 adds the rest. The valence is correlated, with the outer core of groups 1 to 12 and the filled d shell of groups 13 and 14. It isn't extrapolated to a complete basis.", "shared_terms": "Every method's value includes the same spin–orbit shift, from two-component X2C with Boettger's screening, in a split-valence basis, with 30% exact and 70% non-collinear Slater exchange, whose spin part is scaled where a transition metal's spin would otherwise change. In tests that scaling itself lowered a state by up to 0.14 eV (2% of an ionisation energy), and which states had it isn't recorded. The shift can also miss much of a degenerate level's lowering, which matters most in small radicals of heavy metals. Adiabatic values and thresholds are for 0 K, with the same unscaled zero-point energies. Vertical ones have none. An affinity is positive where the anion lies below the neutral.", "neutrals_whose_search_was_refined_in_PBE0-D3(BJ)_in_dft": ["TiF"]}, "checks_against_measurements": ["On 24 measured vertical ionisation energies of transition metals' compounds (d⁰ and d¹⁰ halides and oxides, metallocenes and two carbonyls), ωB97M-V is off by a mean of 0.22 eV (2.3%), which passes the limit of 5% that was set beforehand, as do its trends. Its mean signed error is -0.7%, and its largest is 0.64 eV. Its differences between related molecules are 32% off, and 27 of the 30 that are clearly not zero have the right sign. The other methods' mean errors are PBE0-D3(BJ) 3.5% on 24, r²SCAN-D4 4.2% on 24, B2GP-PLYP-D3(BJ) 4.2% on 24, CCSD(T) 1.6% on 16.", "On 23 measured adiabatic ionisation energies of transition metals' compounds (small oxides, carbonyls, Cp compounds and three monofluorides), ωB97M-V is off by a mean of 0.22 eV (2.9%), which passes the limit of 5% that was set beforehand, as do its trends. It had no case like this one, so this counts as unchecked.", "On 36 measured adiabatic electron affinities of transition metals' compounds (mostly oxides and carbonyls, with only two halides), ωB97M-V is off by a mean of 0.20 eV (9.8%), which passes the limit of 12% that was set beforehand, as do its trends. It had no case like this one, so this counts as unchecked.", "On 14 measured vertical detachment energies (two thirds of them of metal halides' closed-shell anions), ωB97M-V is off by a mean of 0.13 eV (2.7%), but that is too few to judge. It gave no value for 1 more. Its mean signed error is -2.0%, and its largest is 0.22 eV. Its differences between related molecules are 17% off, and 5 of the 5 that are clearly not zero have the right sign. The other methods' mean errors are PBE0-D3(BJ) 11.1% on 14, r²SCAN-D4 15.0% on 14, B2GP-PLYP-D3(BJ) 5.4% on 14, CCSD(T) 1.2% on 14.", "On 16 measured thresholds of dissociative ionisation (of halomethanes, three hydrides and three carbonyls), ωB97M-V is off by a mean of 0.25 eV (2.1%), which passes the limit of 3% that was set beforehand, as do its trends. It had no case like this one, so this counts as unchecked.", "Vertical affinities and the other thresholds have no check of their own."], "check_of_the_search": "120 of these molecules, of up to 25 atoms, were drawn at random and calculated again from other starts, with twice the search. Of 63 main-group ones, 59 kept their ionisation energies and adiabatic affinity within 0.05 eV (about 0.5% of an ionisation energy), and in 1 a value changed by over 0.2 eV or only one search found the ion. Of 57 with a transition metal, 54 kept their ionisation energies and adiabatic affinity within 0.05 eV (about 0.5% of an ionisation energy), and in none a value changed by over 0.2 eV or only one search found the ion.", "check_in_a_second_code": "Psi4 1.11 repeated ωB97M-V's single points for 56 small molecules drawn at random, from its own first guess and with no search for the electronic state. Of 99 adiabatic ionisation energies and affinities, 88 agree within 0.02 eV (about 0.2% of an ionisation energy, or 1% of an affinity), and 9 differ by over 0.1 eV. In 8 of those Psi4's total energies are the higher, as they would be if it stopped in a higher state. The median difference is 0.3 meV. ", "doubts": ["Some of these results are doubtful; see the notes after them."], "ionisation": {"vertical_ionisation_energy": {"eV": {"ωB97M-V": 6.87, "PBE0-D3(BJ)": 7.07, "r²SCAN-D4": 7.19, "B2GP-PLYP-D3(BJ)": 6.93, "CCSD(T)": 6.96}, "agreement": "They agree on its sign, and span 0.32 eV (5% of ωB97M-V's).", "of_which_eV": {"spin–orbit": 0.0}}, "adiabatic_ionisation_energy": {"eV": {"ωB97M-V": 6.82, "PBE0-D3(BJ)": 7.0, "r²SCAN-D4": 7.13, "B2GP-PLYP-D3(BJ)": 6.89, "CCSD(T)": 6.93}, "agreement": "They agree on its sign, and span 0.31 eV (5% of ωB97M-V's).", "of_which_eV": {"zero-point": 0.01, "spin–orbit": 0.0}}, "the_ion's_relaxation_from_the_neutral's_structure_in_ωB97M-V_eV": -0.05, "the_orbital_that_is_emptied_in_ωB97M-V": {"percent_on": {"Ti 4s": 83, "Ti 3d": 10, "beyond the free atoms' filled and partly filled shells": 7}, "rms_radius_Å": 1.9, "without_that_electron_it_is_a": "triplet"}}, "attachment": {"vertical_electron_affinity": {"eV": {"ωB97M-V": 0.94, "PBE0-D3(BJ)": 0.79, "r²SCAN-D4": 0.72, "B2GP-PLYP-D3(BJ)": 0.88, "CCSD(T)": 1.06}, "agreement": "They agree on its sign, and span 0.34 eV (36% of ωB97M-V's).", "of_which_eV": {"spin–orbit": 0.0}}, "adiabatic_electron_affinity": {"eV": {"ωB97M-V": 0.97, "PBE0-D3(BJ)": 0.8, "r²SCAN-D4": 0.72, "B2GP-PLYP-D3(BJ)": 0.91, "CCSD(T)": 1.08}, "agreement": "They agree on its sign, and span 0.36 eV (37% of ωB97M-V's).", "of_which_eV": {"zero-point": 0.01, "spin–orbit": 0.0}}, "anion's_vertical_detachment_energy": {"eV": {"ωB97M-V": 0.99, "PBE0-D3(BJ)": 0.84, "r²SCAN-D4": 0.77, "B2GP-PLYP-D3(BJ)": 0.93, "CCSD(T)": 1.11}, "agreement": "They agree on its sign, and span 0.34 eV (34% of ωB97M-V's).", "of_which_eV": {"spin–orbit": 0.0}}, "the_ion's_relaxation_from_the_neutral's_structure_in_ωB97M-V_eV": -0.02, "the_extra_electron's_orbital_in_the_relaxed_anion_in_ωB97M-V": {"percent_on": {"Ti 4s": 80, "beyond the free atoms' filled and partly filled shells": 16}, "rms_radius_Å": 2.6, "without_that_electron_it_is_a": "quartet"}}, "breaking": {"a_threshold_is": "The least energy that an electron has to bring, for two parts at rest in their lowest forms. An ion can appear later than that, since no barrier or rate of breaking is calculated, and attachment happens only at the molecule's resonances, which aren't calculated either. A negative threshold means that the step gives out energy. To break a bond into neutrals or an ion pair, an electron usually has to excite the molecule first, which can take several eV more than the energy given. Only the breaks that are listed were calculated, and another, such as one within a ligand or the loss of H2 or HX, may need less.", "breaks": [{"parts": [{"species": "Ti", "name": "titanium atom", "spins": {"Ti": "triplet", "Ti⁺": "quartet", "Ti⁻": "quartet"}, "in_ωB97M-V_eV": {"adiabatic ionisation energy": 6.6, "adiabatic electron affinity": 0.06}}, {"species": "F", "name": "fluorine atom", "spins": {"F": "doublet", "F⁺": "triplet", "F⁻": "singlet"}, "in_ωB97M-V_eV": {"adiabatic ionisation energy": 17.43, "adiabatic electron affinity": 3.34}}], "thresholds": [{"bond dissociation energy at 0 K": "TiF → Ti + F", "eV": {"ωB97M-V": 5.74, "PBE0-D3(BJ)": 6.05, "r²SCAN-D4": 6.57, "B2GP-PLYP-D3(BJ)": 5.7, "CCSD(T)": 5.7}, "agreement": "They agree on its sign, and span 0.87 eV (15% of ωB97M-V's).", "of_which_eV": {"zero-point": -0.04, "spin–orbit": -0.01}}, {"dissociative ionisation": "e⁻ + TiF → Ti⁺ + F + 2 e⁻", "eV": {"ωB97M-V": 12.34, "PBE0-D3(BJ)": 12.47, "r²SCAN-D4": 12.68, "B2GP-PLYP-D3(BJ)": 12.52, "CCSD(T)": 12.78}, "agreement": "They agree on its sign, and span 0.44 eV (4% of ωB97M-V's).", "of_which_eV": {"zero-point": -0.04, "spin–orbit": 0.0}, "dissociation_energy_of_TiF⁺_into_these_in_ωB97M-V_eV": 5.52}, {"dissociative ionisation": "e⁻ + TiF → Ti + F⁺ + 2 e⁻", "eV": {"ωB97M-V": 23.17, "PBE0-D3(BJ)": 23.48, "r²SCAN-D4": 24.09, "B2GP-PLYP-D3(BJ)": 23.07, "CCSD(T)": 23.02}, "agreement": "They agree on its sign, and span 1.07 eV (5% of ωB97M-V's).", "of_which_eV": {"zero-point": -0.04, "spin–orbit": -0.01}, "dissociation_energy_of_TiF⁺_into_these_in_ωB97M-V_eV": 16.35}, {"dissociative attachment": "e⁻ + TiF → Ti⁻ + F", "eV": {"ωB97M-V": 5.68, "PBE0-D3(BJ)": 5.67, "r²SCAN-D4": 5.74, "B2GP-PLYP-D3(BJ)": 5.82, "CCSD(T)": 5.8}, "agreement": "They agree on its sign, and span 0.15 eV (3% of ωB97M-V's).", "of_which_eV": {"zero-point": -0.04, "spin–orbit": 0.0}, "dissociation_energy_of_TiF⁻_into_these_in_ωB97M-V_eV": 6.65}, {"dissociative attachment": "e⁻ + TiF → Ti + F⁻", "eV": {"ωB97M-V": 2.41, "PBE0-D3(BJ)": 2.83, "r²SCAN-D4": 3.28, "B2GP-PLYP-D3(BJ)": 2.35, "CCSD(T)": 2.36}, "agreement": "They agree on its sign, and span 0.93 eV (39% of ωB97M-V's).", "of_which_eV": {"zero-point": -0.04, "spin–orbit": 0.0}, "dissociation_energy_of_TiF⁻_into_these_in_ωB97M-V_eV": 3.37}, {"ion pair": "e⁻ + TiF → Ti⁺ + F⁻ + e⁻", "eV": {"ωB97M-V": 9.01, "PBE0-D3(BJ)": 9.25, "r²SCAN-D4": 9.4, "B2GP-PLYP-D3(BJ)": 9.17, "CCSD(T)": 9.44}, "agreement": "They agree on its sign, and span 0.43 eV (5% of ωB97M-V's).", "of_which_eV": {"zero-point": -0.04, "spin–orbit": 0.0}}]}], "notes": ["In ωB97M-V the lowest dissociative ionisation here is e⁻ + TiF → Ti⁺ + F + 2 e⁻, at 12.34 eV. It's the lowest in the other methods too.", "In ωB97M-V the lowest dissociative attachment here is e⁻ + TiF → Ti + F⁻, at 2.41 eV. It's the lowest in the other methods too."]}, "structures": [{"species": "TiF", "spin": "quartet", "⟨S²⟩_in_ωB97M-V": 3.75, "spins_relaxed": ["doublet", "quartet"], "electronic_energies_of_other_low_spins_over_this_one_eV": {"doublet": {"ωB97M-V": 0.35, "PBE0-D3(BJ)": 0.61, "r²SCAN-D4": 0.49, "B2GP-PLYP-D3(BJ)": 0.41, "note": "This is a mixture of spins (⟨S²⟩ is 1.75 in ωB97M-V), so the pure doublet's gap may differ much."}}, "in_ωB97X-D3(BJ)": {"parts": [{"part": "Ti", "count": 1, "Hirshfeld_charge_e": 0.32, "Hirshfeld_spin": 2.97}, {"part": "F", "count": 1, "distances_Å": {"Ti–F": 1.815}, "Hirshfeld_charge_e": -0.32, "Hirshfeld_spin": 0.03}], "zero_point_energy_eV": 0.041, "harmonic_wavenumbers_cm⁻¹": "659", "atoms_Å": "Ti 0.000 0.000 0.000; F -1.501 0.482 0.898"}}, {"species": "TiF⁺", "spin": "triplet", "⟨S²⟩_in_ωB97M-V": 2.0, "spins_relaxed": ["singlet", "triplet"], "electronic_energies_of_other_low_spins_over_this_one_eV": {"singlet": {"ωB97M-V": 0.43, "PBE0-D3(BJ)": 0.39, "r²SCAN-D4": 0.38, "B2GP-PLYP-D3(BJ)": 0.41, "note": "This is a mixture of spins (⟨S²⟩ is 1.00 in ωB97M-V), so the pure singlet's gap may differ much. It's probably about twice as large."}}, "starts_relaxed": {"by DFT": 8}, "in_ωB97X-D3(BJ)": {"parts": [{"part": "Ti", "count": 1, "Hirshfeld_charge_e": 1.22, "Hirshfeld_spin": 1.98}, {"part": "F", "count": 1, "distances_Å": {"Ti–F": 1.749}, "Hirshfeld_charge_e": -0.22, "Hirshfeld_spin": 0.02}], "zero_point_energy_eV": 0.047, "harmonic_wavenumbers_cm⁻¹": "764", "atoms_Å": "Ti 0.000 0.000 0.000; F -1.461 0.495 0.825"}}, {"species": "TiF⁻", "spin": "triplet", "⟨S²⟩_in_ωB97M-V": 2.01, "spins_relaxed": ["singlet", "triplet", "quintet"], "electronic_energies_of_other_low_spins_over_this_one_eV": {"singlet": {"ωB97M-V": 0.41, "PBE0-D3(BJ)": 0.39, "r²SCAN-D4": 0.38, "B2GP-PLYP-D3(BJ)": 0.44, "note": "This is a mixture of spins (⟨S²⟩ is 1.01 in ωB97M-V), so the pure singlet's gap may differ much. It's probably about twice as large."}}, "starts_relaxed": {"by DFT": 9}, "in_ωB97X-D3(BJ)": {"parts": [{"part": "Ti", "count": 1, "Hirshfeld_charge_e": -0.61, "Hirshfeld_spin": 1.98}, {"part": "F", "count": 1, "distances_Å": {"Ti–F": 1.871}, "Hirshfeld_charge_e": -0.39, "Hirshfeld_spin": 0.02}], "zero_point_energy_eV": 0.035, "harmonic_wavenumbers_cm⁻¹": "563", "atoms_Å": "Ti 0.000 0.000 0.000; F -1.557 0.442 0.937"}}], "notes_on_the_results": {"doubts": ["ωB97M-V is 0.44 eV from CCSD(T) for e⁻ + TiF → Ti⁺ + F + 2 e⁻ (and over 0.35 eV for 1 more threshold), so the main value is unsure.", "The methods disagree on the spin of Ti: the quintet is lower in r²SCAN-D4, by up to 0.37 eV. The relaxed Ti is taken as the triplet in every method."]}, "run_times": ["ωB97X-D3(BJ) relaxations of a neutral species, with its vibrations, and its single points in four functionals and with spin–orbit coupling, and its ions at that structure, its Hartree–Fock orbitals and its dipole in small fields, in PySCF, 3 runs (1 to 2 atoms): 14 to 179 s each on 4 vCPUs (AMD EPYC).", "CCSD(T) in a quadruple-zeta basis, in PySCF, 9 runs (1 to 2 atoms): 7 to 119 s each on 4 vCPUs (AMD EPYC, Intel Xeon).", "ωB97X-D3(BJ) relaxations of a cation, with its vibrations, and its single points in four functionals and with spin–orbit coupling, in PySCF, 3 runs (1 to 2 atoms): 10 to 136 s each on 4 vCPUs (AMD EPYC).", "ωB97X-D3(BJ) relaxations of an anion, with its vibrations, and its single points in four functionals and with spin–orbit coupling, in PySCF, 3 runs (1 to 2 atoms): 13 to 360 s each on 4 vCPUs (AMD EPYC)."]}